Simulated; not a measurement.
{"material": "amorphous La₀.₉Sr₀.₁O₁.₄₅ on GaN", "family": "amorphous insulators on GaN and silicon carbide", "design": {"channel": "GaN", "host": "La", "guest": "Sr", "share": 0.1, "nitrogen": 0}, "what": "one periodic stack of amorphous La₀.₉Sr₀.₁O₁.₄₅ and GaN(0001), with two interfaces", "formula": "Ga120La36Sr4H18N120O67", "method": "Quenched from the melt with the learned potential PET-MAD, and partly relaxed in r²SCAN with the channel's inner planes held. The barriers use this stack's line-up, HSE06 edges for the channel, and dielectric-dependent PBE0 edges for the vibrating glass. The channel is two mirrored halves, whose backs are capped with hydrogen and face each other across a gap.", "check_against_measurements": {"summary": "Barriers for holes were compared with 18 photoemission values from three groups, mostly of simple oxides on GaN. A change of insulator within one group's values was 0.63 eV off, against 1.03 eV for predicting no change, but among the metal oxides alone it was hardly better than predicting no change. Barriers for electrons failed the same check (1.6 eV off, no better than no change), and oxynitrides, the interface's own dipole and the other properties are unchecked.", "properties": {"barrier for holes": {"bar": "missed, with an error in a change of 0.63 eV, where 0.5 was allowed and predicting no change gives 1.03", "least_change_taken_as_resolved": "0.65 eV"}}, "failed": {"barrier for electrons": "an error in a change of 1.63 eV, against a bar of 0.50 and 1.60 for predicting no change"}}, "known_limit": "Against 12 measured cases on GaN and SiC, ten of this method's conduction edges were within about 0.8 eV, as often high as low. MgO's was about 3 eV too low, and that of an oxide of Al and Ti 1.5 eV too high. So a change in the barrier for electrons between insulators was no better than predicting none.", "caveats": ["By our own rule, a cell is partly crystallised if its cations' strongest Bragg peak is over half a perfect crystal's. Glassy ones have 0.15 to 0.4 of it, and some lie between.", "The hybrid's gaps of these glasses can miss those of real films by about 2 eV either way. Silica's is 9.9 eV against a measured 8.9 (Afanas'ev and Stesmans, 2000), and MgO's barriers on GaN are 2.3 eV for holes and 0.1 for electrons, against a measured 1.2 and 2.8 (Supardan and colleagues, 2019)."], "caution": "Some of these results are doubtful; see the notes after them.", "against_photoemission": "This very pair wasn't compared. In the check's La₂O₃ on GaN, the barrier for holes is 0.97 eV below one group's measured value. This design may miss by another amount.", "quench_ps": 13.8, "partly_crystallised": false, "strongest_bragg_peak_of_the_cations": 0.423, "barriers_ev": {"electrons": 1.763, "holes": -0.211}, "r2scan_gap_at_one_k_point_ev": 1.508, "largest_force_left_ev_angstrom": 0.355, "structure_from_learned_potential": {"lattice_angstrom": [[9.567, 5.524, 0.0], [-9.567, 5.524, 0.0], [0.0, 0.0, 49.885]], "sites_fractional": [["Ga", 0.0024, 0.5092, 0.5643], ["Ga", 0.1638, 0.8344, 0.5638], ["Ga", 0.0018, 0.9996, 0.5557], ["Ga", 0.1654, 0.3337, 0.5635], ["Ga", 0.3358, 0.6697, 0.5646], ["Ga", 0.3366, 0.1666, 0.5537], ["Ga", 0.4976, 0.5001, 0.5613], ["Ga", 0.6674, 0.845, 0.5641], ["Ga", 0.5013, 0.0043, 0.5625], ["Ga", 0.6724, 0.3391, 0.5656], ["Ga", 0.8241, 0.6671, 0.5666], ["Ga", 0.8389, 0.1745, 0.5532], ["N", 0.1699, 0.6715, 0.5503], ["N", 0.3325, 0.9984, 0.5484], ["N", 0.1684, 0.1679, 0.5489], ["N", 0.3295, 0.4997, 0.5498], ["N", 0.4999, 0.8377, 0.5498], ["N", 0.5049, 0.334, 0.5492], ["N", 0.6641, 0.6738, 0.5505], ["N", 0.8378, 0.0052, 0.5487], ["N", 0.6695, 0.1719, 0.5494], ["N", 0.8333, 0.506, 0.551], ["N", 0.9936, 0.8293, 0.5501], ["N", 0.0043, 0.3424, 0.5489], ["Ga", 0.1677, 0.6669, 0.5112], ["Ga", 0.3328, 0.9968, 0.5093], ["Ga", 0.1666, 0.1685, 0.5085], ["Ga", 0.3333, 0.5013, 0.5108], ["Ga", 0.4992, 0.8327, 0.5109], ["Ga", 0.5037, 0.3362, 0.5095], ["Ga", 0.6675, 0.6681, 0.5112], ["Ga", 0.8316, 0.9978, 0.5085], ["Ga", 0.664, 0.1676, 0.5096], ["Ga", 0.8337, 0.5012, 0.5116], ["Ga", 0.9988, 0.8294, 0.5102], ["Ga", 0.0034, 0.3381, 0.5094], ["N", 0.0, 0.5, 0.4976], ["N", 0.1667, 0.8333, 0.4976], ["N", 0.0, 0.0, 0.4976], ["N", 0.1667, 0.3333, 0.4976], ["N", 0.3333, 0.6667, 0.4976], ["N", 0.3333, 0.1667, 0.4976], ["N", 0.5, 0.5, 0.4976], ["N", 0.6667, 0.8333, 0.4976], ["N", 0.5, 0.0, 0.4976], ["N", 0.6667, 0.3333, 0.4976], ["N", 0.8333, 0.6667, 0.4976], ["N", 0.8333, 0.1667, 0.4976], ["Ga", 0.0, 0.5, 0.4583], ["Ga", 0.1667, 0.8333, 0.4583], ["Ga", 0.0, 0.0, 0.4583], ["Ga", 0.1667, 0.3333, 0.4583], ["Ga", 0.3333, 0.6667, 0.4583], ["Ga", 0.3333, 0.1667, 0.4583], ["Ga", 0.5, 0.5, 0.4583], ["Ga", 0.6667, 0.8333, 0.4583], ["Ga", 0.5, 0.0, 0.4583], ["Ga", 0.6667, 0.3333, 0.4583], ["Ga", 0.8333, 0.6667, 0.4583], ["Ga", 0.8333, 0.1667, 0.4583], ["N", 0.1667, 0.6667, 0.4455], ["N", 0.3333, 1.0, 0.4455], ["N", 0.1667, 0.1667, 0.4455], ["N", 0.3333, 0.5, 0.4455], ["N", 0.5, 0.8333, 0.4455], ["N", 0.5, 0.3333, 0.4455], ["N", 0.6667, 0.6667, 0.4455], ["N", 0.8333, 1.0, 0.4455], ["N", 0.6667, 0.1667, 0.4455], ["N", 0.8333, 0.5, 0.4455], ["N", 0.0, 0.8333, 0.4455], ["N", 1.0, 0.3333, 0.4455], ["Ga", 0.1667, 0.6667, 0.4063], ["Ga", 0.3333, 1.0, 0.4063], ["Ga", 0.1667, 0.1667, 0.4063], ["Ga", 0.3333, 0.5, 0.4063], ["Ga", 0.5, 0.8333, 0.4063], ["Ga", 0.5, 0.3333, 0.4063], ["Ga", 0.6667, 0.6667, 0.4063], ["Ga", 0.8333, 1.0, 0.4063], ["Ga", 0.6667, 0.1667, 0.4063], ["Ga", 0.8333, 0.5, 0.4063], ["Ga", 0.0, 0.8333, 0.4063], ["Ga", 1.0, 0.3333, 0.4063], ["N", 0.0, 0.5, 0.3934], ["N", 0.1667, 0.8333, 0.3934], ["N", 0.0, 0.0, 0.3934], ["N", 0.1667, 0.3333, 0.3934], ["N", 0.3333, 0.6667, 0.3934], ["N", 0.3333, 0.1667, 0.3934], ["N", 0.5, 0.5, 0.3934], ["N", 0.6667, 0.8333, 0.3934], ["N", 0.5, 0.0, 0.3934], ["N", 0.6667, 0.3333, 0.3934], ["N", 0.8333, 0.6667, 0.3934], ["N", 0.8333, 0.1667, 0.3934], ["Ga", 0.0, 0.5, 0.3542], ["Ga", 0.1667, 0.8333, 0.3542], ["Ga", 0.0, 0.0, 0.3542], ["Ga", 0.1667, 0.3333, 0.3542], ["Ga", 0.3333, 0.6667, 0.3542], ["Ga", 0.3333, 0.1667, 0.3542], ["Ga", 0.5, 0.5, 0.3542], ["Ga", 0.6667, 0.8333, 0.3542], ["Ga", 0.5, 0.0, 0.3542], ["Ga", 0.6667, 0.3333, 0.3542], ["Ga", 0.8333, 0.6667, 0.3542], ["Ga", 0.8333, 0.1667, 0.3542], ["N", 0.1667, 0.6667, 0.3414], ["N", 0.3333, 1.0, 0.3414], ["N", 0.1667, 0.1667, 0.3414], ["N", 0.3333, 0.5, 0.3414], ["N", 0.5, 0.8333, 0.3414], ["N", 0.5, 0.3333, 0.3414], ["N", 0.6667, 0.6667, 0.3414], ["N", 0.8333, 1.0, 0.3414], ["N", 0.6667, 0.1667, 0.3414], ["N", 0.8333, 0.5, 0.3414], ["N", 0.0, 0.8333, 0.3414], ["N", 1.0, 0.3333, 0.3414], ["H", 0.3333, 1.0, 0.3209], ["H", 0.1667, 0.1667, 0.3209], ["H", 0.3333, 0.5, 0.3209], ["H", 0.5, 0.8333, 0.3209], ["H", 0.6667, 0.6667, 0.3209], ["H", 0.6667, 0.1667, 0.3209], ["H", 0.8333, 0.5, 0.3209], ["H", 0.0, 0.8333, 0.3209], ["H", 1.0, 0.3333, 0.3209], ["Ga", 0.0047, 0.4988, 0.0081], ["Ga", 0.1636, 0.8277, 0.9961], ["Ga", 0.999, 0.9991, 0.9981], ["Ga", 0.1663, 0.3288, 0.9989], ["Ga", 0.3342, 0.6603, 0.9987], ["Ga", 0.3362, 0.17, 0.9987], ["Ga", 0.5037, 0.5043, 0.0094], ["Ga", 0.6637, 0.8403, 0.9986], ["Ga", 0.4931, 0.9942, 0.9996], ["Ga", 0.6675, 0.331, 0.0076], ["Ga", 0.833, 0.6691, 0.998], ["Ga", 0.8359, 0.1703, 0.9976], ["N", 0.1707, 0.6668, 0.0127], ["N", 0.3279, 0.9984, 0.0116], ["N", 0.1672, 0.1645, 0.0123], ["N", 0.3316, 0.4944, 0.0138], ["N", 0.4948, 0.8292, 0.0131], ["N", 0.5038, 0.3357, 0.0146], ["N", 0.6701, 0.6731, 0.0129], ["N", 0.8333, 0.0039, 0.0119], ["N", 0.6656, 0.1634, 0.0126], ["N", 0.8355, 0.5009, 0.0123], ["N", 0.9991, 0.8307, 0.0115], ["N", 0.0024, 0.3311, 0.0135], ["Ga", 0.1703, 0.6706, 0.0525], ["Ga", 0.332, 0.9993, 0.0511], ["Ga", 0.1662, 0.1655, 0.0514], ["Ga", 0.33, 0.4994, 0.0532], ["Ga", 0.4997, 0.8327, 0.0518], ["Ga", 0.498, 0.3309, 0.0543], ["Ga", 0.6703, 0.6712, 0.0528], ["Ga", 0.8341, 0.0005, 0.0512], ["Ga", 0.6666, 0.163, 0.0526], ["Ga", 0.8339, 0.5024, 0.0536], ["Ga", 0.0015, 0.8345, 0.0509], ["Ga", 0.0001, 0.3301, 0.0529], ["N", 0.0, 0.5, 0.0649], ["N", 0.1667, 0.8333, 0.0649], ["N", 0.0, 0.0, 0.0649], ["N", 0.1667, 0.3333, 0.0649], ["N", 0.3333, 0.6667, 0.0649], ["N", 0.3333, 0.1667, 0.0649], ["N", 0.5, 0.5, 0.0649], ["N", 0.6667, 0.8333, 0.0649], ["N", 0.5, 0.0, 0.0649], ["N", 0.6667, 0.3333, 0.0649], ["N", 0.8333, 0.6667, 0.0649], ["N", 0.8333, 0.1667, 0.0649], ["Ga", 0.0, 0.5, 0.1041], ["Ga", 0.1667, 0.8333, 0.1041], ["Ga", 0.0, 0.0, 0.1041], ["Ga", 0.1667, 0.3333, 0.1041], ["Ga", 0.3333, 0.6667, 0.1041], ["Ga", 0.3333, 0.1667, 0.1041], ["Ga", 0.5, 0.5, 0.1041], ["Ga", 0.6667, 0.8333, 0.1041], ["Ga", 0.5, 0.0, 0.1041], ["Ga", 0.6667, 0.3333, 0.1041], ["Ga", 0.8333, 0.6667, 0.1041], ["Ga", 0.8333, 0.1667, 0.1041], ["N", 0.1667, 0.6667, 0.117], ["N", 0.3333, 1.0, 0.117], ["N", 0.1667, 0.1667, 0.117], ["N", 0.3333, 0.5, 0.117], ["N", 0.5, 0.8333, 0.117], ["N", 0.5, 0.3333, 0.117], ["N", 0.6667, 0.6667, 0.117], ["N", 0.8333, 1.0, 0.117], ["N", 0.6667, 0.1667, 0.117], ["N", 0.8333, 0.5, 0.117], ["N", 0.0, 0.8333, 0.117], ["N", 1.0, 0.3333, 0.117], ["Ga", 0.1667, 0.6667, 0.1562], ["Ga", 0.3333, 1.0, 0.1562], ["Ga", 0.1667, 0.1667, 0.1562], ["Ga", 0.3333, 0.5, 0.1562], ["Ga", 0.5, 0.8333, 0.1562], ["Ga", 0.5, 0.3333, 0.1562], ["Ga", 0.6667, 0.6667, 0.1562], ["Ga", 0.8333, 1.0, 0.1562], ["Ga", 0.6667, 0.1667, 0.1562], ["Ga", 0.8333, 0.5, 0.1562], ["Ga", 0.0, 0.8333, 0.1562], ["Ga", 1.0, 0.3333, 0.1562], ["N", 0.0, 0.5, 0.169], ["N", 0.1667, 0.8333, 0.169], ["N", 0.0, 0.0, 0.169], ["N", 0.1667, 0.3333, 0.169], ["N", 0.3333, 0.6667, 0.169], ["N", 0.3333, 0.1667, 0.169], ["N", 0.5, 0.5, 0.169], ["N", 0.6667, 0.8333, 0.169], ["N", 0.5, 0.0, 0.169], ["N", 0.6667, 0.3333, 0.169], ["N", 0.8333, 0.6667, 0.169], ["N", 0.8333, 0.1667, 0.169], ["Ga", 0.0, 0.5, 0.2083], ["Ga", 0.1667, 0.8333, 0.2083], ["Ga", 0.0, 0.0, 0.2083], ["Ga", 0.1667, 0.3333, 0.2083], ["Ga", 0.3333, 0.6667, 0.2083], ["Ga", 0.3333, 0.1667, 0.2083], ["Ga", 0.5, 0.5, 0.2083], ["Ga", 0.6667, 0.8333, 0.2083], ["Ga", 0.5, 0.0, 0.2083], ["Ga", 0.6667, 0.3333, 0.2083], ["Ga", 0.8333, 0.6667, 0.2083], ["Ga", 0.8333, 0.1667, 0.2083], ["N", 0.1667, 0.6667, 0.2211], ["N", 0.3333, 1.0, 0.2211], ["N", 0.1667, 0.1667, 0.2211], ["N", 0.3333, 0.5, 0.2211], ["N", 0.5, 0.8333, 0.2211], ["N", 0.5, 0.3333, 0.2211], ["N", 0.6667, 0.6667, 0.2211], ["N", 0.8333, 1.0, 0.2211], ["N", 0.6667, 0.1667, 0.2211], ["N", 0.8333, 0.5, 0.2211], ["N", 0.0, 0.8333, 0.2211], ["N", 1.0, 0.3333, 0.2211], ["H", 0.3333, 1.0, 0.2415], ["H", 0.1667, 0.1667, 0.2415], ["H", 0.3333, 0.5, 0.2415], ["H", 0.5, 0.8333, 0.2415], ["H", 0.6667, 0.6667, 0.2415], ["H", 0.6667, 0.1667, 0.2415], ["H", 0.8333, 0.5, 0.2415], ["H", 0.0, 0.8333, 0.2415], ["H", 1.0, 0.3333, 0.2415], ["Sr", 0.2281, 0.0132, 0.936], ["La", 0.0094, 0.1733, 0.9314], ["O", 0.0196, 0.09, 0.7577], ["La", 0.7119, 0.6093, 0.8136], ["O", 0.8012, 0.9895, 0.7048], ["O", 0.1496, 0.7906, 0.9603], ["O", 0.8593, 0.3379, 0.854], ["La", 0.9047, 0.2262, 0.6869], ["O", 0.161, 0.3321, 0.7072], ["O", 0.1391, 0.5368, 0.8255], ["La", 0.5836, 0.6762, 0.6215], ["O", 0.4421, 0.6706, 0.7188], ["O", 0.6104, 0.9458, 0.7606], ["O", 0.8053, 0.6408, 0.962], ["O", 0.5416, 0.6513, 0.9173], ["O", 0.9725, 0.7211, 0.6669], ["O", 0.7748, 0.2691, 0.7173], ["La", 0.7348, 0.4306, 0.875], ["O", 0.8343, 0.1128, 0.8053], ["La", 0.2137, 0.1733, 0.731], ["La", 0.4054, 0.4871, 0.6896], ["La", 0.9838, 0.792, 0.7534], ["O", 0.4856, 0.4709, 0.597], ["O", 0.4473, 0.3251, 0.7099], ["O", 0.2464, 0.2439, 0.8151], ["La", 0.6084, 0.919, 0.8092], ["O", 0.7524, 0.6695, 0.7298], ["La", 0.1517, 0.5564, 0.7456], ["La", 0.561, 0.2091, 0.6868], ["O", 0.8109, 0.8048, 0.7864], ["La", 0.859, 0.5353, 0.6321], ["La", 0.2389, 0.2357, 0.8666], ["O", 0.7953, 0.6628, 0.6028], ["O", 0.9439, 0.3531, 0.6487], ["O", 0.4324, 0.0099, 0.9112], ["La", 0.4368, 0.7966, 0.9346], ["La", 0.8413, 0.801, 0.6905], ["O", 0.1661, 0.8622, 0.599], ["O", 0.9928, 0.922, 0.9085], ["O", 0.5353, 0.6843, 0.8211], ["O", 0.3239, 0.4699, 0.8566], ["O", 0.6532, 0.8466, 0.9624], ["La", 0.1673, 0.7615, 0.8109], ["Sr", 0.6161, 0.3952, 0.7487], ["O", 0.7272, 0.3792, 0.918], ["O", 0.2628, 0.2507, 0.9135], ["La", 0.3369, 0.8784, 0.6243], ["O", 0.1253, 0.2897, 0.5982], ["O", 0.1465, 0.9289, 0.785], ["Sr", 0.9523, 0.5736, 0.9386], ["La", 0.8492, 0.1228, 0.8647], ["O", 0.0053, 0.3574, 0.7693], ["La", 0.842, 0.1369, 0.7527], ["O", 0.3351, 0.6209, 0.9633], ["O", 0.5055, 0.5025, 0.7766], ["O", 0.4115, 0.1603, 0.7589], ["La", 0.4178, 0.9744, 0.8675], ["La", 0.9027, 0.4076, 0.8065], ["Sr", 0.7371, 0.1492, 0.6189], ["O", 0.6095, 0.9357, 0.856], ["La", 0.1231, 0.5173, 0.8716], ["O", 0.677, 0.3343, 0.6021], ["La", 0.5209, 0.6819, 0.8705], ["O", 0.5068, 0.0391, 0.5981], ["O", 0.4371, 0.9894, 0.7089], ["O", 0.3802, 0.2241, 0.964], ["O", 0.1763, 0.7684, 0.7304], ["La", 0.3909, 0.9422, 0.7545], ["La", 0.0194, 0.0439, 0.8036], ["O", 0.6245, 0.7182, 0.6677], ["O", 0.4624, 0.2181, 0.855], ["O", 0.9707, 0.603, 0.8905], ["O", 0.3717, 0.0799, 0.655], ["La", 0.203, 0.8586, 0.6868], ["O", 0.3387, 0.7223, 0.8866], ["O", 0.8522, 0.2214, 0.9623], ["O", 0.6713, 0.091, 0.6642], ["O", 0.7795, 0.0694, 0.91], ["O", 0.3515, 0.6724, 0.6016], ["O", 0.6848, 0.8912, 0.5995], ["O", 0.7177, 0.6375, 0.863], ["La", 0.169, 0.4618, 0.6266], ["O", 0.4302, 0.9755, 0.8074], ["O", 0.1951, 0.8844, 0.8512], ["O", 0.0008, 0.0364, 0.8507], ["La", 0.3192, 0.493, 0.8079], ["O", 0.9918, 0.9975, 0.9615], ["La", 0.9765, 0.8055, 0.869], ["La", 0.5852, 0.7106, 0.7546], ["La", 0.6548, 0.1584, 0.9339], ["O", 0.3642, 0.4434, 0.6456], ["O", 0.6744, 0.3779, 0.7983], ["La", 0.4336, 0.1954, 0.8072], ["O", 0.929, 0.6404, 0.8277], ["O", 0.3329, 0.7618, 0.6645], ["O", 0.1717, 0.3307, 0.9623], ["O", 0.0079, 0.6142, 0.7737], ["O", 0.3235, 0.6761, 0.7759], ["O", 0.0124, 0.5129, 0.6006], ["O", 0.0819, 0.9528, 0.7116], ["La", 0.552, 0.8745, 0.6886], ["La", 0.7874, 0.8019, 0.9348], ["O", 0.0602, 0.2891, 0.8858], ["La", 0.4533, 0.2917, 0.6258], ["La", 0.3881, 0.4186, 0.9422], ["O", 0.6297, 0.3965, 0.6545], ["O", 0.493, 0.9924, 0.9636]]}, "structure_after_r2scan": {"lattice_angstrom": [[9.567, 5.524, 0.0], [-9.567, 5.524, 0.0], [0.0, 0.0, 49.885]], "sites_fractional": [["Ga", 0.0033, 0.5099, 0.565], ["Ga", 0.1644, 0.8374, 0.5637], ["Ga", 0.0027, 0.9986, 0.5578], ["Ga", 0.1639, 0.3324, 0.5639], ["Ga", 0.3359, 0.6677, 0.5646], ["Ga", 0.336, 0.1643, 0.555], ["Ga", 0.4956, 0.4956, 0.5618], ["Ga", 0.6672, 0.8414, 0.5644], ["Ga", 0.5012, 0.0012, 0.5626], ["Ga", 0.6721, 0.3358, 0.5656], ["Ga", 0.8227, 0.6634, 0.5671], ["Ga", 0.8401, 0.1739, 0.5542], ["N", 0.1707, 0.6732, 0.5505], ["N", 0.3347, 0.9986, 0.548], ["N", 0.1683, 0.1666, 0.5491], ["N", 0.3285, 0.4973, 0.5497], ["N", 0.5006, 0.8353, 0.5496], ["N", 0.5044, 0.3314, 0.549], ["N", 0.6626, 0.67, 0.5507], ["N", 0.8385, 0.0041, 0.549], ["N", 0.6697, 0.169, 0.5493], ["N", 0.8334, 0.5038, 0.551], ["N", 0.9919, 0.8279, 0.5501], ["N", 0.0038, 0.3428, 0.5489], ["Ga", 0.1678, 0.6673, 0.5116], ["Ga", 0.3332, 0.9973, 0.5095], ["Ga", 0.1665, 0.1681, 0.5093], ["Ga", 0.333, 0.5009, 0.5111], ["Ga", 0.4993, 0.8324, 0.5111], ["Ga", 0.5032, 0.3355, 0.5099], ["Ga", 0.6672, 0.6676, 0.5117], ["Ga", 0.8321, 0.9979, 0.5092], ["Ga", 0.6644, 0.1673, 0.5101], ["Ga", 0.8338, 0.5011, 0.512], ["Ga", 0.9982, 0.8295, 0.5108], ["Ga", 0.0031, 0.3381, 0.5099], ["N", 0.0, 0.5, 0.4976], ["N", 0.1667, 0.8333, 0.4976], ["N", 0.0, 0.0, 0.4976], ["N", 0.1667, 0.3333, 0.4976], ["N", 0.3333, 0.6667, 0.4976], ["N", 0.3333, 0.1667, 0.4976], ["N", 0.5, 0.5, 0.4976], ["N", 0.6667, 0.8333, 0.4976], ["N", 0.5, 0.0, 0.4976], ["N", 0.6667, 0.3333, 0.4976], ["N", 0.8333, 0.6667, 0.4976], ["N", 0.8333, 0.1667, 0.4976], ["Ga", 0.0, 0.5, 0.4583], ["Ga", 0.1667, 0.8333, 0.4583], ["Ga", 0.0, 0.0, 0.4583], ["Ga", 0.1667, 0.3333, 0.4583], ["Ga", 0.3333, 0.6667, 0.4583], ["Ga", 0.3333, 0.1667, 0.4583], ["Ga", 0.5, 0.5, 0.4583], ["Ga", 0.6667, 0.8333, 0.4583], ["Ga", 0.5, 0.0, 0.4583], ["Ga", 0.6667, 0.3333, 0.4583], ["Ga", 0.8333, 0.6667, 0.4583], ["Ga", 0.8333, 0.1667, 0.4583], ["N", 0.1667, 0.6667, 0.4455], ["N", 0.3333, 1.0, 0.4455], ["N", 0.1667, 0.1667, 0.4455], ["N", 0.3333, 0.5, 0.4455], ["N", 0.5, 0.8333, 0.4455], ["N", 0.5, 0.3333, 0.4455], ["N", 0.6667, 0.6667, 0.4455], ["N", 0.8333, 1.0, 0.4455], ["N", 0.6667, 0.1667, 0.4455], ["N", 0.8333, 0.5, 0.4455], ["N", 0.0, 0.8333, 0.4455], ["N", 1.0, 0.3333, 0.4455], ["Ga", 0.1667, 0.6667, 0.4063], ["Ga", 0.3333, 1.0, 0.4063], ["Ga", 0.1667, 0.1667, 0.4063], ["Ga", 0.3333, 0.5, 0.4063], ["Ga", 0.5, 0.8333, 0.4063], ["Ga", 0.5, 0.3333, 0.4063], ["Ga", 0.6667, 0.6667, 0.4063], ["Ga", 0.8333, 1.0, 0.4063], ["Ga", 0.6667, 0.1667, 0.4063], ["Ga", 0.8333, 0.5, 0.4063], ["Ga", 0.0, 0.8333, 0.4063], ["Ga", 1.0, 0.3333, 0.4063], ["N", 0.0, 0.5, 0.3934], ["N", 0.1667, 0.8333, 0.3934], ["N", 0.0, 0.0, 0.3934], ["N", 0.1667, 0.3333, 0.3934], ["N", 0.3333, 0.6667, 0.3934], ["N", 0.3333, 0.1667, 0.3934], ["N", 0.5, 0.5, 0.3934], ["N", 0.6667, 0.8333, 0.3934], ["N", 0.5, 0.0, 0.3934], ["N", 0.6667, 0.3333, 0.3934], ["N", 0.8333, 0.6667, 0.3934], ["N", 0.8333, 0.1667, 0.3934], ["Ga", 0.0, 0.5, 0.3542], ["Ga", 0.1667, 0.8333, 0.3542], ["Ga", 0.0, 0.0, 0.3542], ["Ga", 0.1667, 0.3333, 0.3542], ["Ga", 0.3333, 0.6667, 0.3542], ["Ga", 0.3333, 0.1667, 0.3542], ["Ga", 0.5, 0.5, 0.3542], ["Ga", 0.6667, 0.8333, 0.3542], ["Ga", 0.5, 0.0, 0.3542], ["Ga", 0.6667, 0.3333, 0.3542], ["Ga", 0.8333, 0.6667, 0.3542], ["Ga", 0.8333, 0.1667, 0.3542], ["N", 0.1667, 0.6667, 0.3414], ["N", 0.3333, 1.0, 0.3414], ["N", 0.1667, 0.1667, 0.3414], ["N", 0.3333, 0.5, 0.3414], ["N", 0.5, 0.8333, 0.3414], ["N", 0.5, 0.3333, 0.3414], ["N", 0.6667, 0.6667, 0.3414], ["N", 0.8333, 1.0, 0.3414], ["N", 0.6667, 0.1667, 0.3414], ["N", 0.8333, 0.5, 0.3414], ["N", 0.0, 0.8333, 0.3414], ["N", 1.0, 0.3333, 0.3414], ["H", 0.3333, 1.0, 0.3209], ["H", 0.1667, 0.1667, 0.3209], ["H", 0.3333, 0.5, 0.3209], ["H", 0.5, 0.8333, 0.3209], ["H", 0.6667, 0.6667, 0.3209], ["H", 0.6667, 0.1667, 0.3209], ["H", 0.8333, 0.5, 0.3209], ["H", 0.0, 0.8333, 0.3209], ["H", 1.0, 0.3333, 0.3209], ["Ga", 0.007, 0.5012, 0.0061], ["Ga", 0.1599, 0.8263, 0.9977], ["Ga", 0.999, 0.0002, 0.9972], ["Ga", 0.177, 0.3346, 0.9974], ["Ga", 0.3308, 0.6652, 0.9993], ["Ga", 0.3357, 0.1656, 0.9985], ["Ga", 0.5044, 0.5073, 0.0078], ["Ga", 0.6618, 0.8384, 0.9991], ["Ga", 0.4917, 0.9925, 0.9991], ["Ga", 0.6665, 0.3323, 0.0058], ["Ga", 0.8312, 0.6702, 0.9976], ["Ga", 0.838, 0.1726, 0.9974], ["N", 0.1681, 0.6681, 0.0144], ["N", 0.3276, 0.9965, 0.0124], ["N", 0.1685, 0.1653, 0.0119], ["N", 0.3343, 0.4997, 0.0138], ["N", 0.4948, 0.8304, 0.0138], ["N", 0.5027, 0.3372, 0.0139], ["N", 0.6702, 0.6737, 0.0137], ["N", 0.8335, 0.0049, 0.0117], ["N", 0.6658, 0.1651, 0.0122], ["N", 0.8361, 0.5011, 0.0121], ["N", 0.9957, 0.8325, 0.012], ["N", 0.0082, 0.3343, 0.0124], ["Ga", 0.1692, 0.6697, 0.0528], ["Ga", 0.3319, 0.9987, 0.0511], ["Ga", 0.1662, 0.1655, 0.0508], ["Ga", 0.3307, 0.4999, 0.0526], ["Ga", 0.4995, 0.8328, 0.0518], ["Ga", 0.4981, 0.3317, 0.0535], ["Ga", 0.6697, 0.6707, 0.0526], ["Ga", 0.8341, 0.0006, 0.0507], ["Ga", 0.6664, 0.1634, 0.0519], ["Ga", 0.8342, 0.5023, 0.0527], ["Ga", 0.0005, 0.8346, 0.0508], ["Ga", 0.0011, 0.3311, 0.0519], ["N", 0.0, 0.5, 0.0649], ["N", 0.1667, 0.8333, 0.0649], ["N", 0.0, 0.0, 0.0649], ["N", 0.1667, 0.3333, 0.0649], ["N", 0.3333, 0.6667, 0.0649], ["N", 0.3333, 0.1667, 0.0649], ["N", 0.5, 0.5, 0.0649], ["N", 0.6667, 0.8333, 0.0649], ["N", 0.5, 0.0, 0.0649], ["N", 0.6667, 0.3333, 0.0649], ["N", 0.8333, 0.6667, 0.0649], ["N", 0.8333, 0.1667, 0.0649], ["Ga", 0.0, 0.5, 0.1041], ["Ga", 0.1667, 0.8333, 0.1041], ["Ga", 0.0, 0.0, 0.1041], ["Ga", 0.1667, 0.3333, 0.1041], ["Ga", 0.3333, 0.6667, 0.1041], ["Ga", 0.3333, 0.1667, 0.1041], ["Ga", 0.5, 0.5, 0.1041], ["Ga", 0.6667, 0.8333, 0.1041], ["Ga", 0.5, 0.0, 0.1041], ["Ga", 0.6667, 0.3333, 0.1041], ["Ga", 0.8333, 0.6667, 0.1041], ["Ga", 0.8333, 0.1667, 0.1041], ["N", 0.1667, 0.6667, 0.117], ["N", 0.3333, 1.0, 0.117], ["N", 0.1667, 0.1667, 0.117], ["N", 0.3333, 0.5, 0.117], ["N", 0.5, 0.8333, 0.117], ["N", 0.5, 0.3333, 0.117], ["N", 0.6667, 0.6667, 0.117], ["N", 0.8333, 1.0, 0.117], ["N", 0.6667, 0.1667, 0.117], ["N", 0.8333, 0.5, 0.117], ["N", 0.0, 0.8333, 0.117], ["N", 1.0, 0.3333, 0.117], ["Ga", 0.1667, 0.6667, 0.1562], ["Ga", 0.3333, 1.0, 0.1562], ["Ga", 0.1667, 0.1667, 0.1562], ["Ga", 0.3333, 0.5, 0.1562], ["Ga", 0.5, 0.8333, 0.1562], ["Ga", 0.5, 0.3333, 0.1562], ["Ga", 0.6667, 0.6667, 0.1562], ["Ga", 0.8333, 1.0, 0.1562], ["Ga", 0.6667, 0.1667, 0.1562], ["Ga", 0.8333, 0.5, 0.1562], ["Ga", 0.0, 0.8333, 0.1562], ["Ga", 1.0, 0.3333, 0.1562], ["N", 0.0, 0.5, 0.169], ["N", 0.1667, 0.8333, 0.169], ["N", 0.0, 0.0, 0.169], ["N", 0.1667, 0.3333, 0.169], ["N", 0.3333, 0.6667, 0.169], ["N", 0.3333, 0.1667, 0.169], ["N", 0.5, 0.5, 0.169], ["N", 0.6667, 0.8333, 0.169], ["N", 0.5, 0.0, 0.169], ["N", 0.6667, 0.3333, 0.169], ["N", 0.8333, 0.6667, 0.169], ["N", 0.8333, 0.1667, 0.169], ["Ga", 0.0, 0.5, 0.2083], ["Ga", 0.1667, 0.8333, 0.2083], ["Ga", 0.0, 0.0, 0.2083], ["Ga", 0.1667, 0.3333, 0.2083], ["Ga", 0.3333, 0.6667, 0.2083], ["Ga", 0.3333, 0.1667, 0.2083], ["Ga", 0.5, 0.5, 0.2083], ["Ga", 0.6667, 0.8333, 0.2083], ["Ga", 0.5, 0.0, 0.2083], ["Ga", 0.6667, 0.3333, 0.2083], ["Ga", 0.8333, 0.6667, 0.2083], ["Ga", 0.8333, 0.1667, 0.2083], ["N", 0.1667, 0.6667, 0.2211], ["N", 0.3333, 1.0, 0.2211], ["N", 0.1667, 0.1667, 0.2211], ["N", 0.3333, 0.5, 0.2211], ["N", 0.5, 0.8333, 0.2211], ["N", 0.5, 0.3333, 0.2211], ["N", 0.6667, 0.6667, 0.2211], ["N", 0.8333, 1.0, 0.2211], ["N", 0.6667, 0.1667, 0.2211], ["N", 0.8333, 0.5, 0.2211], ["N", 0.0, 0.8333, 0.2211], ["N", 1.0, 0.3333, 0.2211], ["H", 0.3333, 1.0, 0.2415], ["H", 0.1667, 0.1667, 0.2415], ["H", 0.3333, 0.5, 0.2415], ["H", 0.5, 0.8333, 0.2415], ["H", 0.6667, 0.6667, 0.2415], ["H", 0.6667, 0.1667, 0.2415], ["H", 0.8333, 0.5, 0.2415], ["H", 0.0, 0.8333, 0.2415], ["H", 1.0, 0.3333, 0.2415], ["Sr", 0.2239, 0.984, 0.935], ["La", 0.0253, 0.1905, 0.9327], ["O", 0.0063, 0.0489, 0.7575], ["La", 0.6963, 0.5704, 0.8125], ["O", 0.7929, 0.9662, 0.7044], ["O", 0.125, 0.7783, 0.9631], ["O", 0.8271, 0.2852, 0.8543], ["La", 0.897, 0.203, 0.6862], ["O", 0.152, 0.3092, 0.7092], ["O", 0.1183, 0.4905, 0.8248], ["La", 0.5775, 0.663, 0.6215], ["O", 0.4355, 0.6491, 0.7178], ["O", 0.5978, 0.9136, 0.7608], ["O", 0.7813, 0.633, 0.9629], ["O", 0.5391, 0.6261, 0.918], ["O", 0.9607, 0.6917, 0.6665], ["O", 0.768, 0.2388, 0.7164], ["La", 0.7057, 0.3835, 0.8738], ["O", 0.8243, 0.0777, 0.8076], ["La", 0.2032, 0.1406, 0.7309], ["La", 0.3962, 0.46, 0.6904], ["La", 0.9704, 0.7602, 0.7534], ["O", 0.4758, 0.4566, 0.5969], ["O", 0.4364, 0.2959, 0.7104], ["O", 0.2319, 0.2096, 0.8148], ["La", 0.598, 0.886, 0.8096], ["O", 0.7406, 0.6439, 0.7291], ["La", 0.1277, 0.513, 0.7453], ["La", 0.5516, 0.183, 0.6872], ["O", 0.7967, 0.7718, 0.7866], ["La", 0.8487, 0.5133, 0.633], ["La", 0.2275, 0.2039, 0.8652], ["O", 0.7895, 0.6501, 0.6029], ["O", 0.9385, 0.341, 0.648], ["O", 0.4331, 0.9769, 0.911], ["La", 0.4256, 0.7658, 0.9337], ["La", 0.8334, 0.7774, 0.6903], ["O", 0.1746, 0.8959, 0.5974], ["O", 0.9797, 0.8236, 0.9118], ["O", 0.5219, 0.6504, 0.8207], ["O", 0.3135, 0.4378, 0.856], ["O", 0.6364, 0.8271, 0.9636], ["La", 0.152, 0.716, 0.8093], ["Sr", 0.6039, 0.3606, 0.7494], ["O", 0.6728, 0.3429, 0.919], ["O", 0.2578, 0.2132, 0.9131], ["La", 0.3269, 0.8705, 0.6241], ["O", 0.1099, 0.2829, 0.5978], ["O", 0.1333, 0.8929, 0.7859], ["Sr", 0.9388, 0.5939, 0.9352], ["La", 0.8399, 0.0864, 0.8658], ["O", 0.9848, 0.315, 0.769], ["La", 0.8293, 0.0979, 0.7511], ["O", 0.2918, 0.6224, 0.9646], ["O", 0.494, 0.47, 0.7759], ["O", 0.4001, 0.1236, 0.7588], ["La", 0.403, 0.9338, 0.8667], ["La", 0.8811, 0.3606, 0.8068], ["Sr", 0.7339, 0.1323, 0.6194], ["O", 0.6003, 0.8981, 0.8573], ["La", 0.1098, 0.4932, 0.871], ["O", 0.6755, 0.3219, 0.6016], ["La", 0.5093, 0.6461, 0.87], ["O", 0.5048, 0.0248, 0.5982], ["O", 0.423, 0.9586, 0.708], ["O", 0.3937, 0.1978, 0.9641], ["O", 0.162, 0.7314, 0.73], ["La", 0.3769, 0.9025, 0.7537], ["La", 0.0051, 0.0089, 0.8038], ["O", 0.6183, 0.6984, 0.6666], ["O", 0.4343, 0.1721, 0.8556], ["O", 0.9409, 0.5479, 0.8887], ["O", 0.3694, 0.0627, 0.6535], ["La", 0.1882, 0.8201, 0.6874], ["O", 0.3265, 0.6845, 0.8881], ["O", 0.8571, 0.2245, 0.9622], ["O", 0.666, 0.0705, 0.6639], ["O", 0.79, 0.0321, 0.9133], ["O", 0.3516, 0.6663, 0.6011], ["O", 0.6881, 0.8825, 0.5998], ["O", 0.6958, 0.5902, 0.8621], ["La", 0.1677, 0.4573, 0.6277], ["O", 0.4149, 0.9363, 0.8095], ["O", 0.1766, 0.8073, 0.8531], ["O", 0.9941, 0.0005, 0.8526], ["La", 0.3048, 0.4587, 0.8074], ["O", 0.9915, 0.9996, 0.9607], ["La", 0.9578, 0.7545, 0.8674], ["La", 0.5762, 0.6803, 0.7543], ["La", 0.6465, 0.1332, 0.9338], ["O", 0.3485, 0.419, 0.646], ["O", 0.6534, 0.3362, 0.7991], ["La", 0.4141, 0.1529, 0.8065], ["O", 0.9093, 0.5944, 0.8276], ["O", 0.321, 0.7352, 0.6613], ["O", 0.2125, 0.3338, 0.9619], ["O", 0.9825, 0.5734, 0.7727], ["O", 0.2998, 0.6412, 0.7761], ["O", 0.0196, 0.5235, 0.601], ["O", 0.0716, 0.9211, 0.7105], ["La", 0.5426, 0.8491, 0.6879], ["La", 0.7822, 0.8081, 0.9335], ["O", 0.0493, 0.2652, 0.8873], ["La", 0.4438, 0.2725, 0.6265], ["La", 0.4234, 0.3815, 0.9372], ["O", 0.6175, 0.3738, 0.655], ["O", 0.4854, 0.9784, 0.9635]]}, "definitions": "The barrier for holes is the channel's valence edge less the insulator's, and that for electrons is the insulator's conduction edge less the channel's. By our own rule, the glass's valence edge passes over one filled level for every 20 anions, which in oxides usually puts it 0.2 to 0.7 eV under the highest, and with nitrogen can put it further. Its conduction edge passes over up to as many empty levels that are spread over fewer than ten atoms.", "notes_on_the_results": {"caveats": ["Half or more of this design's stacks partly crystallised, so its mean barriers aren't those of a wholly amorphous insulator."]}, "run_times": ["r²SCAN and HSE06 on the channel's crystal (4 atoms): 11 s on 16 vCPUs (Intel Xeon).", "melt, quench and vibrations of the glass with PET-MAD, 6 runs (93 atoms): 1,514 to 1,642 s each on 4 vCPUs (AMD EPYC).", "r²SCAN relaxation of the glass in the DFT code, 6 runs (93 atoms): 165 to 1,077 s each on 16 vCPUs (AMD EPYC, Intel Xeon).", "levels of the glass in the DFT code, once with HSE06 and twice with dielectric-dependent PBE0, 6 runs (93 atoms): 235 to 712 s each on 16 vCPUs (AMD EPYC, Intel Xeon).", "melt and quench of the insulator on the channel with PET-MAD, 10 runs (275 atoms): 973 to 1,968 s each on 16 vCPUs (AMD EPYC).", "r²SCAN relaxation of the stack in the DFT code, 10 runs (365 atoms): 552 to 1,121 s each on 16 vCPUs (AMD EPYC, Intel Xeon)."]}